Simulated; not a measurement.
{"step": "HCOOH* + Br* → HCOO* + HBr*", "covered_by": "Br*, 7 in the cell, or 6.3 a nm²", "face": "Mo(321)", "about": "Part of a network of reactions for the thermal atomic layer deposition of Mo on itself. The slab was cut from the crystal at rev-vdW-DF2's lattice (a = 3.149 Å), and is 8.2 Å thick, with its lowest 45% of atoms held. It has narrow (110) terraces, between close-packed steps. In rev-vdW-DF2's tests of this slab with Cl, CO and an adatom, a finer k-mesh than the energies' moved an energy of adsorption by up to 0.02 eV (0.9%), a wider cell (where the site was the same) by 0.010 eV (0.5%), and more held layers by 0.007 eV (0.4%), where the percentages are of those energies' mean size.", "method": "Plane-wave PAW DFT in our DFT code. rev-vdW-DF2 made the structures and vibrations, from starts that learned potentials proposed, and r²SCAN+rVV10, optB88-vdW and RPBE are single points on those structures. optB88-vdW is close kin to rev-vdW-DF2, so their agreement shows little. RPBE has no dispersion, so it binds large fragments too weakly, to the slab and to each other. A star marks what is adsorbed. Energies are electronic, with no zero-point energy unless they say so. PET-MAD ran with D3 dispersion. The slab is Mo66, with its lowest 30 atoms held, in a cell of 1.11 nm² by 25 Å, with a dipole correction. Its k-mesh is 2×2 shifted for structures and 3×3 for energies, which are extrapolated from a Gaussian smearing of 0.2 eV. Each energy had a search for lower electronic states. rev-vdW-DF2's also tested for a magnet, and the other methods have spin only where it found one. In a bond or a structure the slab's atoms are marked (s) and the layer's (l), and z is from the slab's highest atom under the layer alone. Atoms count as bonded within 1.22 times the sum of their covalent radii plus 0.1 Å, and hollows of different stacking aren't told apart. Wavenumbers are with the slab held still, so by the reduced mass the stretch of a bond to one of its atoms is too low, by up to about half where that atom is much the lighter. The layer is held still too, so the stretch of a heavy atom's bond to one of its light atoms can be several times too low. The layer's copies are spectators, and whatever the equation names is added to them. Every structure has that same count, which stay whole on the slab but are arranged anew, and its energy is taken against the layer alone, as its own search arranged it, which needn't be the lowest way. What is added can squeeze the spectators into the rest of a small cell, which can cost more than on a wide face at this coverage. Only a metal atom that is added, bare or in a complex, may bond to spectators, and not if one of its ligands is their like. Any other bond to one counts as another species, and so as another step. Whether such a layer would form, or last at a process's temperature, isn't tested here. Each reactant and product is at its lowest found, in a cell of its own with the whole layer.", "the_layer_alone_in_rev-vdW-DF2": {"copies_by_their_bonds": {"Br to 3 Mo": 4, "Br to 2 Mo": 3}}, "search": "The learned potential PET-MAD began 18 scans and 40 guesses with the bonds half made, tried tops in 96 further arrangements of the spectators, and refined the lowest. A further search put DFT's top on the clean face among the spectators. DFT tried only the lowest few paths, and a lower one may exist. Moves between sites, of the spectators too, are taken to be faster than the step.", "known_errors": ["Against 15 barriers of small molecules on Ru, Rh, Ir and NiAl, derived from measurements (three are those of functionals that match molecular beams, one of them RPBE), the mean absolute error was 0.41 eV (46% of the mean size) in rev-vdW-DF2, 0.50 (55%) in r²SCAN+rVV10, 0.35 (39%) in optB88-vdW and 0.16 (18%) in RPBE. On average rev-vdW-DF2 put the 7 from the gas 0.56 eV (77%) too low, the 5 splittings on the surface 0.29 eV (31%) too low and the 3 recombinations 0.28 eV (22%) too high. In rev-vdW-DF2, 29 differences between them of over 0.2 eV (0.87 on average) were 58% off, and 86% had the right sign. So rev-vdW-DF2 missed our pass mark (0.2 eV and 25%, with differences under 50% off and 85% right in sign). RPBE met it. Trends between faces are barely tested. No measured case had a halogen, a precursor or a large ligand, or was on Mo or a silicide.", "That check is of clean faces. Among spectators only two values were checked, water's binding among O on Ru and CO's barrier to burning among O on Rh (with 0.44 of a layer, against the measured 0.5), and the mean absolute error was 0.18 eV (20% of the mean size) in rev-vdW-DF2, 0.33 (37%) in r²SCAN+rVV10, 0.18 (21%) in optB88-vdW and 0.27 (30%) in RPBE. These are too few for a pass.", "A lower arrangement may exist. A fragment that is no step's reactant has seldom had such a start.", "Of 161 random states and tops on covered faces, a search twice as long from another seed found one lower by over 0.1 eV for 29 (18%), by 1.12 eV at most, and only a higher one for 25. It found one for 1 of the 2 that had none.", "In 14 random cases with no spin in the narrower cells, VASP's r²SCAN+rVV10 gave the saddles' heights over their two ends within 0.008 eV of this program's on average (1.0% of their mean size), and 0.04 eV at worst."], "outcome": "The top is a saddle that was converged on DFT's forces, with a negative curvature along its mode. DFT relaxations from its two sides gave the structures before and after it. Those could stop at 0.05 eV/Å, so either may be a shelf and no true minimum.", "top_above_the_reactants_eV": {"covered": {"rev-vdW-DF2": 1.2, "r²SCAN+rVV10": 1.29, "optB88-vdW": 1.14, "RPBE": 1.4, "range": "0.26 eV, 21% of their mean size (0.15 eV without RPBE)"}, "clean": {"rev-vdW-DF2": 1.47, "r²SCAN+rVV10": 1.65, "optB88-vdW": 1.4, "RPBE": 1.4}}, "top_above_the_products_eV": {"covered": {"rev-vdW-DF2": 0.18, "r²SCAN+rVV10": 0.04, "optB88-vdW": 0.3, "RPBE": 1.05, "range": "1.01 eV, 257% of their mean size (0.26 eV without RPBE)"}, "clean": {"rev-vdW-DF2": 0.15, "r²SCAN+rVV10": 0.15, "optB88-vdW": 0.12, "RPBE": 0.11}}, "reaction_energy_eV": {"covered": {"rev-vdW-DF2": 1.02, "r²SCAN+rVV10": 1.25, "optB88-vdW": 0.84, "RPBE": 0.35, "range": "0.90 eV, 104% of their mean size (0.41 eV without RPBE)", "signs": "agree"}, "clean": {"rev-vdW-DF2": 1.32, "r²SCAN+rVV10": 1.5, "optB88-vdW": 1.28, "RPBE": 1.29}}, "rise_of_the_top_from_the_clean_face_eV": {"rev-vdW-DF2": 1.53, "r²SCAN+rVV10": 1.49, "optB88-vdW": 1.63, "RPBE": 2.73, "range": "1.24 eV, 67% of their mean size (0.14 eV without RPBE)", "signs": "agree"}, "rates": {"about": "By transition-state theory, at kT/h over the highest in free energy of the top and the two sides, with no tunnelling, diffusion or count of equivalent paths. Where two fragments meet, a constant is per site, and is to be multiplied by both coverages. The adsorbate's atoms vibrate harmonically on a rigid slab, with imaginary modes and those under 50 cm⁻¹ raised to that, which understates the entropy of what is loosely bound. They leave out the layer's own vibrations and the entropy of its arrangements.", "°C": [200, 300, 400], "forward": {"rev-vdW-DF2_zero_point_change_to_the_top_eV": -0.13, "rev-vdW-DF2_prefactor_over_the_top_at_300_°C_per_s": "1.6e+13", "log10_rate_constant_per_s": {"rev-vdW-DF2": [1.7, 3.8, 5.2], "r²SCAN+rVV10": [0.8, 3.0, 4.6], "optB88-vdW": [2.3, 4.3, 5.7], "RPBE": [-0.4, 2.0, 3.7], "range": [2.7, 2.3, 2.0], "range_without_RPBE": [1.5, 1.3, 1.1]}}, "backward": {"rev-vdW-DF2_zero_point_change_to_the_top_eV": -0.04, "rev-vdW-DF2_prefactor_over_the_top_at_300_°C_per_s": "7.3e+10", "log10_rate_constant_per_s": {"rev-vdW-DF2": [9.4, 9.6, 9.8], "r²SCAN+rVV10": [10.9, 10.8, 10.8], "optB88-vdW": [8.2, 8.6, 8.9], "RPBE": [0.1, 1.9, 3.2], "range": [10.8, 8.9, 7.6], "range_without_RPBE": [2.7, 2.2, 1.9]}}}, "in_rev-vdW-DF2": {"apart": {"HCOOH*": "O to 3 Mo; C to 2 Mo; O to 1 Mo", "Br*": "Br to 3 Mo", "HBr*": "it lies clear of the slab", "HCOO*": "O to 1 Mo (×2)"}, "along_the_path": {"before": {"eV_against_the_top_on_the_structures_mesh": -0.58, "parting_O4–H5_Å": 1.02, "forming_H5–Br6_Å": 2.06, "bonded": "O to 2 Mo (×2); C to 1 Mo; Br to 2 Mo"}, "top": {"eV_against_the_top_on_the_structures_mesh": 0.0, "parting_O4–H5_Å": 1.98, "forming_H5–Br6_Å": 1.47, "bonded": "O to 2 Mo; C to 1 Mo; O to 3 Mo; Br to 1 Mo"}, "after": {"eV_against_the_top_on_the_structures_mesh": -0.1, "parting_O4–H5_Å": 2.7, "forming_H5–Br6_Å": 1.51, "bonded": "O to 2 Mo; C to 1 Mo; O to 3 Mo; Br to 1 Mo"}}, "at_the_top": {"bonds_to_the_slab_Å": {"O1–Mo(s)": [2.14, 2.15], "C2–Mo(s)": [2.15], "O4–Mo(s)": [2.17, 2.19, 2.29], "Br6–Mo(s)": [2.82]}, "own_bonds_Å": {"O1–C2": 1.36, "C2–H3": 1.1, "C2–O4": 1.47, "H5–Br6": 1.47}, "bader_charge_e": -1.44, "bader_charges_e": {"O1": -1.14, "C2": 0.69, "H3": 0.06, "O4": -1.07, "H5": 0.2, "Br6": -0.17}, "work_function_eV": {"the_layer_alone": 4.72, "with_it": 4.54}, "wavenumbers_cm-1": "337i 64 80 95 202 279 347 360 387 442 485 586 639 974 1064 1232 2174 2953", "to_the_nearest_spectators_Å": ["H5–Br(l) 2.61", "O1–Br(l) 3.21", "Br6–Br(l) 3.55"], "structure_Å": "O1 0.00 0.00 0.37; C2 -1.15 -0.28 1.05; H3 -1.07 -0.16 2.14; O4 -2.27 0.52 0.55; H5 -2.56 2.04 1.80; Br6 -1.88 3.33 1.94; Mo(s) -0.22 -0.79 -1.61; Mo(s) 0.64 1.71 -0.75; Mo(s) -2.31 -1.67 -0.12; Mo(s) -2.30 1.07 -1.54; Mo(s) -4.37 0.34 -0.05; Mo(s) -1.33 3.59 -0.82; Br(l) -5.00 1.28 2.29; Br(l) 2.54 -1.89 0.92; Br(l) -1.85 6.87 2.23"}}, "notes": ["HBr* is bound differently on the clean face (Br to 2 Mo), so the two faces' values are of unlike states."], "run_times": ["a search for a fragment's layers with the learned potential PET-MAD (80 atoms): 1,200 s on 16 vCPUs (AMD EPYC).", "anneals by molecular dynamics, and relaxations with a learned potential, and not DFT (73 atoms): 96 s on one shared H100.", "relaxations with a learned potential, and not DFT (73 atoms): 1 s on one shared H100.", "rev-vdW-DF2 relaxation of a slab in our DFT code, 5 runs (73 atoms): 66 to 90 s each on 16 vCPUs (AMD EPYC).", "rev-vdW-DF2 single point on a slab in our DFT code, with a search for lower electronic states, 3 runs (73 to 79 atoms): 28 to 493 s each on 16 vCPUs (AMD EPYC).", "a search for a fragment's poses with the learned potential PET-MAD (71 atoms): 361 s on 16 vCPUs (Intel Xeon).", "a search for a step's saddles with the learned potential PET-MAD, 3 runs (72 to 79 atoms): 1,218 to 1,627 s each on 16 vCPUs (AMD EPYC, Intel Xeon).", "a search for a fragment's poses among spectators with the learned potential PET-MAD (78 atoms): 412 s on 16 vCPUs (AMD EPYC).", "rev-vdW-DF2 search for a saddle and its ends in our DFT code, with the learned potential PET-MAD choosing the steps, 3 runs (79 atoms): 575 to 1,115 s each on 16 vCPUs (AMD EPYC, Intel Xeon).", "r²SCAN+rVV10 single point on a slab in our DFT code, with a search for lower electronic states, 2 runs (73 to 79 atoms): 132 to 178 s each on 16 vCPUs (AMD EPYC).", "optB88-vdW single point on a slab in our DFT code, with a search for lower electronic states, 2 runs (73 to 79 atoms): 58 to 59 s each on 16 vCPUs (AMD EPYC).", "RPBE single point on a slab in our DFT code, with a search for lower electronic states, 2 runs (73 to 79 atoms): 48 to 111 s each on 16 vCPUs (AMD EPYC, Intel Xeon).", "rev-vdW-DF2 force constants of an adsorbate by finite differences in our DFT code (79 atoms): 1,634 s on 16 vCPUs (Intel Xeon)."]}